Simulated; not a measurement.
{"formula": "VIr5Al4", "space_group": "P4/mmm", "property": "relaxed structure and formation energy", "method": {"name": "r²SCAN", "program": "our DFT code", "known_error": "On magnetic metals in our tests, it missed measured formation enthalpies by 0.08 eV per atom and volumes by 2% on average. Its competing phases and elements may have used any of our builds. Put on one zero, their energies agreed within 0.13 meV per atom in nine of ten, but about one magnetic run in fifty ended in another state."}, "notes": ["A learned potential took the relaxation's first steps, and DFT finished it. No distortion of lower symmetry was looked for, except any that an order of spins or orbitals brings, so the crystal may be unstable against one.", "The values with spin–orbit coupling rest on a further run, with no atom moved and the spins started along c. All the others leave it out. In our tests on six compounds, our DFT code and VASP differed by 0.01 eV per atom on average in the coupling's effect on the formation energy.", "The hull is built from a list of measured and predicted phases of these elements, in the same method. Most of those were relaxed by a learned potential and then loosely by DFT, which in a few left the potential's cell as it was.", "In our tests the cohesive energies of 22 transition metals missed by 0.4 eV per atom on average, and a compound carries its elements' errors in proportion.", "The states at the Fermi level are averaged over about 0.1 eV.", "A label such as Ir1 counts that element's sites, in the structure's order.", "The formation energy is relative to bcc V, fcc Ir and fcc Al.", "Our list of phases has no other structure of this formula, so none was compared.", "r²SCAN can give a metal moments that are too large, or that the real one lacks, and can choose the wrong order."], "caution": "Some of these results are doubtful; see the notes after them.", "values": {"formation_energy_eV_per_atom": -0.936, "energy_above_hull_meV_per_atom": 15, "cohesive_energy_eV_per_atom": 6.4, "band_gap_eV": 0.0, "states_at_fermi_level_per_eV_per_atom": 0.21, "unenhanced_sommerfeld_coefficient_mJ_per_K2_per_mol_of_atoms": 0.5, "density_g_per_cm3": 13.76, "volume_Å3_per_atom": 13.51, "magnetic_order": "antiferromagnetic", "kind_of_order_is_decided_in_this_method": true, "net_moment_μB_per_formula_unit": 0.0, "formation_energy_with_spin_orbit_eV_per_atom": -0.912, "band_gap_with_spin_orbit_eV": 0.0, "states_at_fermi_level_with_spin_orbit_per_eV_per_atom": 0.21, "dimensions_of_bonding": 3, "is_polar": false, "nearest_neighbours_Å": {"Ir–Al": 2.56, "V–Ir": 2.71}, "neighbours": {"V": "8 Ir at 2.71 Å and 4 V at 2.92 Å", "Ir1": "8 Al at 2.58 Å and 6 Ir (4 at 2.92 and 2 at 3.05 Å)", "Ir2": "4 Al at 2.57 Å, 4 V at 2.71 Å and 5 Ir (4 at 2.92 and 1 at 3.11 Å)", "Ir3": "8 Al (4 at 2.56 and 4 at 2.60 Å) and 6 Ir (4 at 2.92, 1 at 3.05 and 1 at 3.11 Å)", "Al1": "8 Ir (4 at 2.57 and 4 at 2.60 Å) and 4 Al at 2.92 Å", "Al2": "8 Ir (4 at 2.56 and 4 at 2.58 Å) and 4 Al at 2.92 Å"}, "shortest_distances_of_other_pairs_Å": {"V–Al": 3.27}, "lowest_mixture_of_other_formulas": [{"formula": "IrAl", "space_group": "Pm-3m", "share_of_atoms": 0.8, "formation_energy_eV_per_atom": -1.037, "structure_is_from": "the Materials Project"}, {"formula": "VIr", "space_group": "Cmmm", "share_of_atoms": 0.2, "formation_energy_eV_per_atom": -0.605, "structure_is_from": "the Materials Project"}], "energy_above_that_mixture_meV_per_atom": 15}, "structure": {"cell": {"a": 2.924, "c": 15.806}, "sites": [["V", "1a", 0, 0, 0], ["Ir", "1d", 0.5, 0.5, 0.5], ["Ir", "2h", 0.5, 0.5, 0.1105], ["Ir", "2h", 0.5, 0.5, 0.3073], ["Al", "2g", 0, 0, 0.207], ["Al", "2g", 0, 0, 0.4026]], "relaxed_in": "r²SCAN", "before_relaxation": {"source": "a calculated one from the Alexandria database", "space_group": "P4/mmm", "cell": {"a": 2.923, "c": 16.149}, "sites": [["V", "1a", 0, 0, 0], ["Ir", "1d", 0.5, 0.5, 0.5], ["Ir", "2h", 0.5, 0.5, 0.1101], ["Ir", "2h", 0.5, 0.5, 0.3054], ["Al", "2g", 0, 0, 0.2054], ["Al", "2g", 0, 0, 0.402]]}}, "notes_on_the_results": {"notes": ["The relaxed crystal is itself among the listed phases, one from Alexandria.", "In its magnetic order, a distortion shifts atoms by up to 0.04 Å, which is averaged out in the structure that is given.", "Its electrons could fill whole bands, but these overlap the next by at least 1.05 eV."]}, "run_times": {"relaxation_and_ground_state": ["The learned potential PET-OMat, first guess at the structure, which DFT may not use (10 atoms): 7 s on 4 vCPUs (AMD EPYC).", "Our DFT code, r²SCAN single point, 6 runs (10 atoms): from 12 s (64 k-points, spin-polarised) to 23 s (512 k-points, spin-polarised, light settings) on 4 vCPUs (AMD EPYC), summing to 1.8 min.", "Our DFT code, r²SCAN single point, 13 runs (spin-polarised): from 10 s (10 atoms, 676 k-points) to 91 s (40 atoms, 128 k-points, light settings) on 16 vCPUs (AMD EPYC), summing to 6.8 min.", "Our DFT code, r²SCAN relaxation, 7 runs (spin-polarised): from 12 s (10 atoms, 324 k-points, 6 steps) to 52 s (40 atoms, 80 k-points, 5 steps) on 16 vCPUs (AMD EPYC), summing to 3.1 min.", "Our DFT code, r²SCAN single point with band energies (40 atoms, 200 k-points, bands at 114 k-points, spin-polarised): 2.5 min on 16 vCPUs (AMD EPYC).", "Our DFT code, r²SCAN single point with density of states (40 atoms, 32 k-points, 256-point k-mesh for the density of states, spin-polarised): 66 s on 16 vCPUs (AMD EPYC).", "Our DFT code, r²SCAN+SOC single point with density of states (40 atoms, 32 k-points, 256-point k-mesh for the density of states): 2.5 min on 16 vCPUs (AMD EPYC).", "Together these used 4.4 vCPU-hours."]}}